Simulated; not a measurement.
{"formula": "La4RuN", "space_group": "C2/m", "property": "electric field gradients and quadrupole couplings", "method": {"name": "r²SCAN+rVV10", "program": "dft", "known_error": "In our tests on 74 crystals, none a known magnet or with a U, 83 quadrupole couplings lay typically 10% from the measured ones, but small ones can be far off, and in four salts with nearly degenerate d orbitals Fe's Mössbauer splittings were mostly 1.6 to 3 times too large."}, "notes": ["The gradients are for atoms at rest. Vzz is the tensor's principal value of largest size. A coupling is the size of eQVzz/h, for the isotope's tabulated quadrupole moment Q (Stone, IAEA, INDC(NDS)-0833, 2021). A site's number counts its element's sites in the structure's order.", "The gradients are those of the magnetic state, whose order, uneven filling of the orbitals or slight distortion can give a site a gradient or an asymmetry that the structure's symmetry forbids. Where it makes a site's atoms differ, the largest is given. An NQR line leaves out the hyperfine field of that order, which would split it."], "caution": "Some of these results are doubtful; see the notes after them.", "values": {"sites": {"La1": {"Vzz_1e21_V_per_m2": 18.8, "asymmetry": 0.01, "isotope": "139La", "quadrupole_coupling_size_MHz": 93.7, "highest_NQR_line_MHz": 20.1}, "La2": {"Vzz_1e21_V_per_m2": -12.3, "asymmetry": 0.25, "isotope": "139La", "quadrupole_coupling_size_MHz": 61.1, "highest_NQR_line_MHz": 13.0}, "Ru": {"Vzz_1e21_V_per_m2": 9.52, "asymmetry": 0.13, "isotope": "101Ru", "quadrupole_coupling_size_MHz": 106, "highest_NQR_line_MHz": 31.7}, "N": {"Vzz_1e21_V_per_m2": -2.52, "asymmetry": 0.04, "Vzz_axis": "towards a neighbouring La", "isotope": "14N", "quadrupole_coupling_size_MHz": 1.24, "highest_NQR_line_MHz": 0.945}}}, "structure": {"cell": {"a": 13.204, "b": 4.027, "c": 6.757, "beta": 103.55}, "sites": [["La", "4i", 0.1089, 0, 0.3903], ["La", "4i", 0.3851, 0, 0.1544], ["Ru", "2a", 0, 0, 0], ["N", "2d", 0, 0.5, 0.5]], "relaxed_in": "r²SCAN+rVV10", "starting_structure": "a calculated one from the Alexandria database"}, "ground_state": {"method": "r²SCAN+rVV10", "program": "dft", "energy_above_hull_meV_per_atom": 94, "magnetic_order": "ferromagnetic", "kind_of_order_is_decided_in_this_method": false}, "notes_on_the_results": {"notes": ["By Löwdin's projections, N's p orbital along the axis of Vzz holds 1.40 electrons, and the two across it 1.34 each on average. These counts move charge from anions to cations, so they compare only between sites with like neighbours, and to about 0.03 electron. In our tests an imbalance of under 0.2 electron followed the gradient poorly.", "At La1, La2 and Ru, a coarser mesh of k-points may change the gradient by up to a quarter, or by 0.04 × 10²¹ V/m² where it is small.", "The remaining notes are on the crystal's structure and ground state.", "The magnetic order is undecided, since the lowest states are too close to rank with confidence. DFT often gives a metal weak moments that the real one lacks, so this one's may not be real."]}, "run_times": {"this_property": ["r²SCAN+rVV10 single point with electric field gradients, 2 runs (6 atoms, spin-polarised): 68 s (1,024 k-points) and 2.2 min (2,304 k-points) on 16 vCPUs (AMD EPYC).", "r²SCAN+rVV10 single point (6 atoms, 540 k-points, spin-polarised): 49 s on 16 vCPUs (AMD EPYC).", "Together these used 66 vCPU-minutes."]}}